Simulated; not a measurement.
{"series": "Guests put into the same voids of amorphous TaC, in which only the guest changes", "guest": "Ru", "host": "amorphous TaC", "what": "One extra Ru atom, put in turn into each cell's roomiest void and the roomiest that lies 4.5 Å or more from that, and the lowest way that was found out of the place in which it comes to rest. That can be the site of a host atom, which it has pushed away. These are single hops, often uphill or with neighbours moving too, and not a path across the film.", "method": "Plane-wave PAW DFT in our DFT code, in neutral cells at the host's own lattice, with a Gaussian smearing of 0.1 eV and no vibrational terms. r²SCAN relaxed the atoms to about 0.025 eV/Å, and ran climbing-image elastic bands to 0.06, at the one k-point (¼, ¼, ¼) and without the program's default test that a top has only one unstable direction. Its energies are single points with a search for lower electronic states, on a shifted 2×2×2 mesh, with a smooth cutoff centred on 510 eV, and are extrapolated to no smearing. PBEsol and RPBE have the same structures, scaled to the host's volume in that functional, with no relaxation or search of their own, so a very low barrier can come out negative. They start from r²SCAN's state, or for a foreign guest from V to Ni afresh, with a moment on it.", "search": "The learned potential PET-MAD-S 1.6 let the guest fall, up to six times, to any lower state that it found within 2 Å or behind a barrier under 0.3 eV. It then pulled it in up to 16 directions until it rested in a well 2 Å or more away, and relaxed up to six of those paths. r²SCAN ran up to four of the lowest. From r²SCAN's start, another learned potential then made bands to up to 32 points around the guest, and r²SCAN ran up to three of the lowest. Where r²SCAN met a lower start, both searches proposed again from there, for up to six rounds in all. r²SCAN's lowest band from the last start that moves the guest 1.8 Å or more is given, with any that ends in a well preferred.", "definitions": "The solution energy is the cell's with the guest, less the host's and that of an atom of the guest's element. Where the host relaxed to a lower state once the guest was taken out, that state is the reference (host_settled_by_eV). The barrier is the path's top over its start, and the top over the element is the sum of those two. Any settling of the glass along the path counts in its top and end. An element's reference is its crystal, relaxed in each functional: hexagonal close-packed Ru. A rate is (kT/h) exp(−barrier/kT), with that prefactor assumed, for a guest that is already at the start. It ignores the hop back, and so is no rate of diffusion. Neighbours lie within 0.45 Å of the sum of the two covalent radii. Charges and volumes are Bader's, and are null where the program warned of unstable basins at or beside the guest, and for Be, whose charges proved erratic. Moments are Hirshfeld's, and in a host that is otherwise no magnet a small one on the cell alone may be an artefact. atoms_near lists those within 3.6 Å of the guest, by their x, y and z from it in Å. band is at the one k-point, and gives each image's distance of the guest from its start in Å, and its energy in eV. Of the other bands, an unfinished one was usually stopped as too high, so its top is no saddle, and one to no well ends under 0.05 eV below its top. band's_warnings are the program's own codes. estimated_change_at_a_relaxed_volume_eV comes from the pressures and the bulk modulus, and isn't included in any value.", "lab_check": "This missed its check. It rests on three loose measurements of Cu's activation energy, with a mark of 25% on average. The last probably includes the energy of solution, and our mean top over the element is 58% under it. We found no value that we could use for amorphous Ta–N, Ta–Si–N, Ti–Si–N, W–N or a carbide. In 32 scored cases in metallic glasses the same barrier was on average 53% off, and too low in all. So these single hops' barriers and rates shouldn't be taken for those of long-range diffusion. No solution energy was checked.", "known_errors": "Sites differ, so in nitrides and carbides a case's mean solution energy has a standard error of about 0.24 eV (34% of its typical size), and its mean barrier one of 0.23 eV (18%). In other hosts those are 0.16 eV (26%) and 0.18 eV (16%). A missed path leaves a barrier too high, and a missed site leaves a solution energy too high and usually its barrier too low. A settling of the glass that no run exposed counts as binding, and leaves a solution energy too low. The later rounds of the search lowered the first round's top by over 0.1 eV in 161 of 791 voids. In 5% of hops the motion across the top is chiefly the host's, so the barrier of the guest's own step may differ. In 15 cases, a search twice as hard from another seed moved 90 solution energies by a mean of 0.24 eV (31% of their mean size): 22 down and 14 up by over 0.1 eV, and at worst by 2.0. It moved 88 barriers by a mean of 0.29 eV (22% of their mean size): 22 down and 24 up by over 0.1 eV, and at worst by 2.5. It moved those 15 cases' mean barriers by a mean of 0.16 eV (12% of their mean size). Going from the one k-point to the mesh moved 1309 barriers of voids and vacancies by a mean of 0.05 eV (5% of their mean size), and a 3×3×3 mesh then moved 16 voids' barriers by a mean of 0.02 eV (1% of their mean size). VASP's r²SCAN, on the same structures, differed from 23 barriers by a mean of 0.005 eV (0.5% of their mean size). The test of a top's order left 13 voids' barriers unchanged, 12 of them in metallic glasses. Three more, in trial cells of nitrides, gave no comparison, as the repeat found a lower start. No larger cell was tried.", "the_host": {"cells": "3 periodic cells with no surface, chosen from four or five for a low energy and no strong Bragg peak, though so small a cell can be partly ordered or demixed. Learned potentials quenched them from the melt (NEP89, under 1 GPa, at about 800 K/ps; PET-MAD-S 1.6 at about 400 K/ps). The learned PET-MAD-S 1.6 annealed each briefly and kept whichever of 440 or more local disturbances, swaps of unlike atoms among them, lowered it, and r²SCAN relaxed it to about zero stress. Such a glass can still settle further, and a deposited film can be more porous, less pure or crystalline.", "atoms_in_a_cell": {"C": 56, "Ta": 56}, "in_r²SCAN_without_spin": {"density_g_cm3": 13.17, "one_cell's_rough_bulk_modulus_GPa": 240, "states_at_the_Fermi_level_per_eV_and_atom": 0.29, "mean_Bader_charges_e": {"C": -1.66, "Ta": 1.66}}}, "over_the_voids": {"solution_energy_eV": {"count": 6, "mean": {"r²SCAN": -0.21, "PBEsol": -0.52, "RPBE": -0.18}, "r²SCAN's_range": [-0.73, 1.24], "methods'_agreement_beyond_0.05_eV": {"on_each_member's_sign": {"agree": 6, "disagree": 0}, "on_each_pair's_order": {"agree": 9, "disagree": 2, "too_close_to_tell": 4}}}, "barrier_eV": {"count": 6, "mean": {"r²SCAN": 1.38, "PBEsol": 1.32, "RPBE": 1.27}, "r²SCAN's_range": [2.51], "methods'_agreement_beyond_0.05_eV": {"on_each_member's_sign": {"agree": 6, "disagree": 0}, "on_each_pair's_order": {"agree": 14, "disagree": 1}}}, "top_over_the_element_eV": {"count": 6, "mean": {"r²SCAN": 1.17, "PBEsol": 0.8, "RPBE": 1.09}, "r²SCAN's_range": [1.96], "r²SCAN's_standard_error": 0.28, "methods'_agreement_beyond_0.05_eV": {"on_each_member's_sign": {"agree": 5, "disagree": 1}, "on_each_pair's_order": {"agree": 13, "disagree": 1, "too_close_to_tell": 1}}}}, "voids": [{"cell": 1, "doubts": ["Some of these results are doubtful; see the notes after them."], "solution_energy_eV": {"r²SCAN": -0.66, "PBEsol": -0.81, "RPBE": -0.57}, "barrier_eV": {"r²SCAN": 1.05, "PBEsol": 0.95, "RPBE": 0.89}, "top_over_the_element_eV": {"r²SCAN": 0.39, "PBEsol": 0.14, "RPBE": 0.32}, "end_over_start_eV": {"r²SCAN": 0.43, "PBEsol": 0.54, "RPBE": 0.44}, "log10_of_the_hop's_rate_per_s": {"100 °C": {"r²SCAN": -1.3, "PBEsol": 0.1, "RPBE": 0.9, "spread": 2.2}, "400 °C": {"r²SCAN": 5.3, "PBEsol": 6.0, "RPBE": 6.5, "spread": 1.2}}, "host_settled_by_eV": {"r²SCAN": 0.79}, "in_r²SCAN": {"start's_distance_from_the_void_Å": 0.8, "at_the_start": {"neighbours": {"C": {"count": 2, "shortest_Å": 2.12, "mean_Å": 2.12}, "Ta": {"count": 10, "shortest_Å": 2.45, "mean_Å": 3.05}}, "charge_e": -0.52, "volume_Å³": 19.7, "moment_μB": 0.0, "atoms_near": "C -0.93 -0.14 1.90; C 1.96 -0.09 -0.84; Ta -1.51 -1.92 -0.16; Ta 2.22 1.82 0.28; Ta 0.84 0.91 2.65; Ta 1.22 1.00 -2.48; Ta -2.89 0.43 1.13; Ta 2.79 -1.28 0.73; Ta 1.64 -1.87 -2.00; C 0.66 2.73 1.56; Ta 0.30 -2.03 2.50; C -0.52 -2.64 -1.81; Ta -1.90 1.80 -1.94; Ta -1.03 -0.88 -3.08; C 1.33 2.84 -1.28"}, "host_atoms_displaced_over_1_Å_at_the_start": {"C": 2}, "rise_in_the_cell's_pressure_on_insertion_GPa": 0.55, "estimated_change_at_a_relaxed_volume_eV": {"solution_energy": -0.02, "barrier": -0.03}, "at_the_top": {"neighbours": {"C": {"count": 2, "shortest_Å": 2.13, "mean_Å": 2.15}, "Ta": {"count": 9, "shortest_Å": 2.57, "mean_Å": 2.93}}, "charge_e": -0.6, "volume_Å³": 18.6, "moment_μB": 0.0, "atoms_near": "C -0.06 -1.85 1.06; C 1.77 0.96 0.79; Ta -2.08 -1.50 0.19; Ta 1.01 2.30 -0.93; Ta 1.74 -1.03 1.80; Ta 0.26 1.64 2.16; C -0.83 2.63 0.49; Ta -0.97 0.02 -2.75; Ta 0.67 -2.77 -0.73; Ta 3.04 -0.04 -0.64; C -2.89 -0.25 -1.35; Ta -2.19 2.14 -1.03; C -0.54 2.07 -2.43; C 2.27 1.05 -2.20; Ta -0.84 -1.44 3.07; C 0.75 0.04 3.45"}, "moving_most_across_the_top": "the guest", "at_the_end": {"neighbours": {"C": {"count": 3, "shortest_Å": 2.17, "mean_Å": 2.23}, "Ta": {"count": 8, "shortest_Å": 2.43, "mean_Å": 2.92}}, "charge_e": -0.4, "volume_Å³": 17.8, "moment_μB": 0.0}, "jump_Å": 3.07, "neighbours_left_behind": 8, "other_atoms_that_moved_over_1_Å": ["Ta 1.6", "C 1.2"], "band": [[0.0, 0.0], [1.0, 0.63], [1.5, 0.62], [1.6, 0.5], [2.2], [2.9, 0.78], [3.1, 0.57]], "other_bands'_tops_eV": ["1.41 (unfinished)", "1.59 (unfinished)", "1.99 (unfinished)", "4.16 (unfinished)", "6.04 (unfinished)"], "moved_with_spin": false, "rise_in_the_cell's_pressure_from_start_to_top_GPa": 0.43}, "notes_on_the_results": {"doubts": ["The host settled by 0.8 eV around this guest, so its cell is no longer quite the one that other guests met."]}}, {"cell": 1, "doubts": ["Some of these results are doubtful; see the notes after them."], "solution_energy_eV": {"PBEsol": -0.8}, "barrier_eV": {"PBEsol": 0.65, "RPBE": 0.56}, "top_over_the_element_eV": {"PBEsol": -0.14, "RPBE": 0.26}, "end_over_start_eV": {"PBEsol": -0.17, "RPBE": -0.32}, "log10_of_the_hop's_rate_per_s": {"100 °C": {"r²SCAN": 5.0, "PBEsol": 4.1, "RPBE": 5.3, "spread": 1.2}, "400 °C": {"r²SCAN": 8.7, "PBEsol": 8.3, "RPBE": 9.0, "spread": 0.7}}, "host_settled_by_eV": {"r²SCAN": 0.77}, "in_r²SCAN": {"start's_distance_from_the_void_Å": 0.8, "at_the_start": {"neighbours": {"C": {"count": 4, "shortest_Å": 2.06, "mean_Å": 2.19}, "Ta": {"count": 9, "shortest_Å": 2.75, "mean_Å": 3.04}}, "charge_e": 0.17, "volume_Å³": 15.2, "moment_μB": 0.0}, "host_atoms_displaced_over_1_Å_at_the_start": {"C": 2}, "rise_in_the_cell's_pressure_on_insertion_GPa": -0.14, "estimated_change_at_a_relaxed_volume_eV": {"solution_energy": 0.0, "barrier": -0.02}, "at_the_top": {"neighbours": {"C": {"count": 4, "shortest_Å": 2.11, "mean_Å": 2.38}, "Ta": {"count": 10, "shortest_Å": 2.74, "mean_Å": 3.04}}, "charge_e": 0.0, "volume_Å³": 15.7, "moment_μB": 0.0, "atoms_near": "C -1.66 -0.92 -0.93; C 0.88 1.25 1.50; C -1.73 1.96 0.06; C 2.29 -0.74 -1.11; C 0.28 -1.90 1.94; Ta 2.61 0.79 0.29; Ta -2.69 -0.04 0.71; Ta -1.53 1.18 -2.04; Ta -1.13 -2.57 0.52; C 0.58 -2.78 -0.89; C 1.64 2.23 -1.31; Ta -0.55 -1.76 -2.46; Ta 1.48 0.48 -2.66; Ta 0.65 3.02 0.44; Ta 2.03 -2.39 0.65; Ta 1.51 -0.33 2.81; C -1.39 2.97 1.03; Ta -0.69 1.61 3.02"}, "moving_most_across_the_top": "the guest", "at_the_end": {"neighbours": {"C": {"count": 4, "shortest_Å": 1.99, "mean_Å": 2.08}, "Ta": {"count": 9, "shortest_Å": 2.74, "mean_Å": 3.12}}, "charge_e": 0.17, "volume_Å³": 16.1, "moment_μB": 0.0}, "jump_Å": 2.73, "neighbours_left_behind": 9, "other_atoms_that_moved_over_1_Å": ["Ta 1.7"], "band": [[0.0, 0.0], [0.1, 0.07], [0.3, 0.2], [0.8, 0.5], [1.1, 0.25], [1.3, 0.25], [1.3, 0.19], [1.7, 0.47], [2.1, 0.47], [2.6, -0.12], [2.7, -0.27]], "other_bands'_tops_eV": ["0.50", "2.83", "2.53 (unfinished)"], "moved_with_spin": false, "rise_in_the_cell's_pressure_from_start_to_top_GPa": 0.44}, "notes_on_the_results": {"doubts": ["The host settled by 0.8 eV around this guest, so its cell is no longer quite the one that other guests met."]}}, {"cell": 2, "doubts": ["Some of these results are doubtful; see the notes after them."], "solution_energy_eV": {"r²SCAN": -0.42, "PBEsol": -0.91, "RPBE": -0.45}, "barrier_eV": {"r²SCAN": 1.84, "PBEsol": 1.86, "RPBE": 1.82}, "top_over_the_element_eV": {"r²SCAN": 1.42, "PBEsol": 0.96, "RPBE": 1.37}, "end_over_start_eV": {"r²SCAN": -0.95, "PBEsol": -0.77, "RPBE": -0.86}, "log10_of_the_hop's_rate_per_s": {"100 °C": {"r²SCAN": -11.9, "PBEsol": -12.3, "RPBE": -11.7, "spread": 0.6}, "400 °C": {"r²SCAN": -0.6, "PBEsol": -0.8, "RPBE": -0.5, "spread": 0.3}}, "in_r²SCAN": {"start's_distance_from_the_void_Å": 0.6, "at_the_start": {"neighbours": {"C": {"count": 4, "shortest_Å": 2.11, "mean_Å": 2.17}, "Ta": {"count": 10, "shortest_Å": 2.63, "mean_Å": 2.93}}, "charge_e": -0.01, "volume_Å³": 14.3, "moment_μB": 0.0}, "host_atoms_displaced_over_1_Å_at_the_start": {}, "rise_in_the_cell's_pressure_on_insertion_GPa": 0.67, "estimated_change_at_a_relaxed_volume_eV": {"solution_energy": -0.01, "barrier": -0.01}, "at_the_top": {"neighbours": {"C": {"count": 4, "shortest_Å": 2.09, "mean_Å": 2.16}, "Ta": {"count": 9, "shortest_Å": 2.61, "mean_Å": 2.86}}, "charge_e": -0.06, "volume_Å³": 14.2, "moment_μB": 0.0}, "moving_most_across_the_top": "Ta, 2.6 Å from the guest", "at_the_end": {"neighbours": {"C": {"count": 4, "shortest_Å": 2.03, "mean_Å": 2.07}, "Ta": {"count": 9, "shortest_Å": 2.57, "mean_Å": 2.91}}, "charge_e": 0.07, "volume_Å³": 14.2, "moment_μB": 0.0}, "jump_Å": 3.1, "neighbours_left_behind": 10, "other_atoms_that_moved_over_1_Å": ["Ta 2.5", "C 1.4", "C 1.1"], "band": [[0.0, 0.0], [0.1, 0.18], [0.1, 1.83], [0.3, 0.34], [1.5, 1.02], [2.7, -0.12], [3.1, -0.96]], "other_bands'_tops_eV": ["2.23", "3.37", "3.53 (unfinished)", "3.65 (unfinished)", "4.36 (unfinished)"], "moved_with_spin": false, "rise_in_the_cell's_pressure_from_start_to_top_GPa": 0.21}, "notes_on_the_results": {"doubts": ["The motion across the top is chiefly that of other atoms, so the barrier of the hopping atom's own step may differ."]}}, {"cell": 2, "solution_energy_eV": {"r²SCAN": 1.24, "PBEsol": 1.02, "RPBE": 1.17}, "barrier_eV": {"r²SCAN": 0.71, "PBEsol": 0.39}, "top_over_the_element_eV": {"r²SCAN": 1.96, "PBEsol": 1.41, "RPBE": 1.76}, "end_over_start_eV": {"r²SCAN": -2.51, "PBEsol": -2.68, "RPBE": -2.42}, "log10_of_the_hop's_rate_per_s": {"100 °C": {"r²SCAN": 3.3, "PBEsol": 7.6, "RPBE": 4.9, "spread": 4.3}, "400 °C": {"r²SCAN": 7.8, "PBEsol": 10.2, "RPBE": 8.7, "spread": 2.4}}, "in_r²SCAN": {"start's_distance_from_the_void_Å": 0.2, "at_the_start": {"neighbours": {"C": {"count": 4, "shortest_Å": 1.99, "mean_Å": 2.1}, "Ta": {"count": 7, "shortest_Å": 2.53, "mean_Å": 2.76}}, "charge_e": -0.04, "volume_Å³": 13.8, "moment_μB": 0.0, "atoms_near": "C 0.63 0.05 1.89; C -1.08 -1.42 -0.94; C 0.59 0.55 -1.98; C 1.89 0.33 1.20; Ta -1.24 -1.80 1.27; Ta 1.35 -1.49 -1.56; Ta -0.85 2.11 -1.20; C 1.45 -2.29 0.41; Ta 2.28 1.30 -0.79; Ta 0.63 2.28 1.55; Ta -2.81 -0.11 -0.73; C -2.58 1.83 0.10; Ta -1.14 -0.56 -2.93; C -2.91 -0.46 1.37; C 3.25 -0.39 -1.49"}, "host_atoms_displaced_over_1_Å_at_the_start": {}, "rise_in_the_cell's_pressure_on_insertion_GPa": 2.39, "estimated_change_at_a_relaxed_volume_eV": {"solution_energy": -0.1, "barrier": 0.05}, "at_the_top": {"neighbours": {"C": {"count": 5, "shortest_Å": 2.1, "mean_Å": 2.27}, "Ta": {"count": 7, "shortest_Å": 2.48, "mean_Å": 2.77}}, "charge_e": -0.07, "volume_Å³": 13.9, "moment_μB": 0.0, "atoms_near": "C -0.58 -1.77 -0.98; C 1.20 -0.26 1.77; C 0.94 0.23 -2.02; C -1.96 1.44 -0.03; C -2.05 -0.65 1.13; Ta -0.39 1.91 -1.52; Ta -0.16 -2.19 1.25; Ta -2.40 -0.42 -1.04; Ta 1.00 2.10 1.38; C 2.53 -0.07 1.23; Ta 1.63 -1.80 -1.53; Ta 2.60 0.91 -0.86; Ta -0.69 -0.93 -3.08; C 1.90 -2.73 0.32; C -1.86 1.00 -2.86"}, "moving_most_across_the_top": "the guest", "at_the_end": {"neighbours": {"C": {"count": 4, "shortest_Å": 2.04, "mean_Å": 2.13}, "Ta": {"count": 9, "shortest_Å": 2.62, "mean_Å": 2.87}}, "charge_e": -0.1, "volume_Å³": 14.7, "moment_μB": 0.0}, "jump_Å": 2.39, "neighbours_left_behind": 6, "other_atoms_that_moved_over_1_Å": [], "band": [[0.0, 0.0], [0.1, 0.02], [0.2, 0.16], [0.6, 0.64], [1.3, -0.19], [2.0, -1.58], [2.4, -2.36], [2.4, -2.54]], "other_bands'_tops_eV": ["0.64", "0.71", "1.86 (unfinished)"], "moved_with_spin": false, "rise_in_the_cell's_pressure_from_start_to_top_GPa": -0.68}}, {"cell": 3, "doubts": ["Some of these results are doubtful; see the notes after them."], "barrier_eV": {"r²SCAN": 1.58, "PBEsol": 1.66, "RPBE": 1.59}, "end_over_start_eV": {"r²SCAN": -0.21, "RPBE": -0.25}, "log10_of_the_hop's_rate_per_s": {"100 °C": {"r²SCAN": -8.4, "PBEsol": -9.5, "RPBE": -8.5, "spread": 1.1}, "400 °C": {"r²SCAN": 1.3, "PBEsol": 0.7, "RPBE": 1.3, "spread": 0.6}}, "host_settled_by_eV": {"r²SCAN": 1.48}, "in_r²SCAN": {"start's_distance_from_the_void_Å": 0.6, "at_the_start": {"neighbours": {"C": {"count": 4, "shortest_Å": 2.06, "mean_Å": 2.16}, "Ta": {"count": 8, "shortest_Å": 2.77, "mean_Å": 3.09}}, "charge_e": 0.17, "volume_Å³": 17.7, "moment_μB": 0.0, "atoms_near": "C 1.04 -1.48 0.98; C -1.03 0.52 1.71; C 1.64 0.70 -1.17; C -1.92 -0.54 1.30; Ta 1.30 0.14 2.44; Ta 2.77 -0.77 -0.04; Ta -0.75 -2.10 1.89; Ta -0.74 2.81 0.89; Ta 0.68 -2.95 -0.59; Ta 2.13 2.30 0.23; C -2.16 2.51 -0.55; C -2.72 0.16 -2.02; Ta 1.55 -0.47 -2.99; C 0.97 2.25 2.40; Ta -3.18 1.09 0.88"}, "host_atoms_displaced_over_1_Å_at_the_start": {"C": 6, "Ta": 3}, "rise_in_the_cell's_pressure_on_insertion_GPa": -0.04, "estimated_change_at_a_relaxed_volume_eV": {"solution_energy": 0.0, "barrier": -0.01}, "at_the_top": {"neighbours": {"C": {"count": 4, "shortest_Å": 2.0, "mean_Å": 2.12}, "Ta": {"count": 6, "shortest_Å": 2.73, "mean_Å": 3.13}}, "charge_e": 0.31, "volume_Å³": 17.5, "moment_μB": 0.7, "cell's_moment_μB": 0.8, "moment's_size_in_each_method_μB": {"r²SCAN": 0.7, "PBEsol": 0.0, "RPBE": 0.0}, "atoms_near": "C -0.59 -0.10 1.91; C -1.11 0.58 -1.66; C -2.00 0.56 -0.48; C 0.46 0.90 2.05; Ta -0.06 -1.33 -2.39; Ta -1.72 1.61 1.39; Ta 0.76 -1.62 2.32; C -1.71 -2.19 -0.96; C 2.56 -0.99 1.36; C -0.70 2.99 -0.15; Ta 2.18 -2.41 -0.15; C 0.39 -3.10 0.96; Ta -3.37 -1.07 0.27; Ta 0.76 3.25 1.24"}, "moving_most_across_the_top": "the guest", "at_the_end": {"neighbours": {"C": {"count": 5, "shortest_Å": 2.02, "mean_Å": 2.16}, "Ta": {"count": 7, "shortest_Å": 2.58, "mean_Å": 2.96}}, "charge_e": 0.3, "volume_Å³": 15.6, "moment_μB": 0.0}, "jump_Å": 2.58, "neighbours_left_behind": 8, "other_atoms_that_moved_over_1_Å": [], "band": [[0.0, 0.0], [0.4, 0.41], [1.1, 1.28], [1.6, 1.53], [2.2, 0.6], [2.5, -0.18], [2.6, -0.29]], "other_bands'_tops_eV": ["1.56", "1.85 (unfinished)", "3.87 (unfinished)", "4.27 (unfinished)"], "moved_with_spin": false, "rise_in_the_cell's_pressure_from_start_to_top_GPa": 0.38}, "notes_on_the_results": {"doubts": ["The host settled by 1.5 eV around this guest, so its cell is no longer quite the one that other guests met."]}}, {"cell": 3, "solution_energy_eV": {"r²SCAN": -0.73, "PBEsol": -0.95, "RPBE": -0.61}, "barrier_eV": {"r²SCAN": 2.51, "PBEsol": 2.42, "RPBE": 2.2}, "top_over_the_element_eV": {"r²SCAN": 1.78, "PBEsol": 1.47, "RPBE": 1.59}, "end_over_start_eV": {"r²SCAN": 1.83, "PBEsol": 1.74, "RPBE": 1.67}, "log10_of_the_hop's_rate_per_s": {"100 °C": {"r²SCAN": -21.0, "PBEsol": -19.8, "RPBE": -16.8, "spread": 4.2}, "400 °C": {"r²SCAN": -5.7, "PBEsol": -5.0, "RPBE": -3.3, "spread": 2.4}}, "in_r²SCAN": {"start's_distance_from_the_void_Å": 0.5, "at_the_start": {"neighbours": {"C": {"count": 4, "shortest_Å": 2.13, "mean_Å": 2.17}, "Ta": {"count": 8, "shortest_Å": 2.66, "mean_Å": 2.93}}, "charge_e": -0.2, "volume_Å³": 15.4, "moment_μB": 0.0}, "host_atoms_displaced_over_1_Å_at_the_start": {}, "rise_in_the_cell's_pressure_on_insertion_GPa": 0.81, "estimated_change_at_a_relaxed_volume_eV": {"solution_energy": -0.02, "barrier": -0.16}, "at_the_top": {"neighbours": {"C": {"count": 4, "shortest_Å": 2.06, "mean_Å": 2.1}, "Ta": {"count": 10, "shortest_Å": 2.59, "mean_Å": 3.2}}, "charge_e": -0.09, "volume_Å³": 17.6, "moment_μB": 0.0, "atoms_near": "C -1.97 0.08 -0.61; C 2.04 -0.35 0.21; C -1.95 -0.35 0.75; C 1.83 0.38 -1.01; Ta 0.99 -2.10 1.14; Ta 0.50 2.19 -1.45; Ta -1.46 0.22 -2.59; Ta -2.63 1.70 0.48; Ta 2.76 1.70 0.51; C 1.36 1.63 2.61; Ta 0.19 3.05 1.53; Ta 2.50 -1.67 -1.67; Ta -2.00 -1.11 2.61; Ta -0.23 -3.22 -1.31; C -1.21 3.25 -0.41; Ta -3.07 -1.68 -0.58; C 0.53 -1.99 -2.91"}, "moving_most_across_the_top": "the guest", "at_the_end": {"neighbours": {"C": {"count": 6, "shortest_Å": 2.05, "mean_Å": 2.17}, "Ta": {"count": 6, "shortest_Å": 2.6, "mean_Å": 2.77}}, "charge_e": 0.04, "volume_Å³": 13.6, "moment_μB": 0.0}, "jump_Å": 2.73, "neighbours_left_behind": 7, "other_atoms_that_moved_over_1_Å": [], "band": [[0.0, 0.0], [0.0, 0.37], [0.0, 1.66], [0.1, 1.87], [0.1, 2.09], [1.3, 2.61], [2.0, 2.48], [2.3, 2.32], [2.4, 2.38], [2.5, 1.87], [2.7, 1.86]], "band's_warnings": ["neb_end_point"], "other_bands'_tops_eV": ["2.68", "3.81 (unfinished)", "5.29 (unfinished)"], "moved_with_spin": false, "rise_in_the_cell's_pressure_from_start_to_top_GPa": 2.22}}], "run_times": ["a search for paths on the learned potential PET-MAD-S 1.6 (113 atoms): 4,864 s on 16 vCPUs (AMD EPYC).", "r²SCAN relaxations and elastic bands in our DFT code, for a guest in a void, 17 runs (113 atoms): 29 to 176 s each on one H200.", "searches for saddles and their ends with a learned potential, and not DFT, 9 runs (113 atoms): 14 to 137 s each on one shared H100.", "a search for paths on the learned potential PET-MAD-S 1.6, 2 runs (113 atoms): 1,550 to 3,710 s each on 4 vCPUs (AMD EPYC, Intel Xeon).", "searches for lower electronic states, and single points in r²SCAN, PBEsol and RPBE, in our DFT code, 11 runs (112 to 113 atoms): 33 to 126 s each on one H200.", "r²SCAN relaxation of an element's crystal in our DFT code (2 atoms): 12 s on 8 vCPUs (AMD EPYC).", "PBEsol relaxation of an element's crystal in our DFT code (2 atoms): 9 s on 8 vCPUs (AMD EPYC).", "RPBE relaxation of an element's crystal in our DFT code (2 atoms): 8 s on 8 vCPUs (AMD EPYC).", "searches for lower electronic states, and single points in r²SCAN, PBEsol and RPBE, in our DFT code (112 atoms): 33 s on one H100."]}